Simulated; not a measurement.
{"material": "amorphous Al₆₃Si₂₂B₁₅ oxide", "family": "silicate glasses and oxynitrides", "design": {"base": "Al", "second": "Si", "second_percent": 22, "third": "B", "third_percent": 15, "fourth": null, "fourth_percent": 0, "nitrogen": 0}, "nominal_atomic_percent": {"Al": 24.14, "B": 5.75, "O": 61.69, "Si": 8.43}, "method": "One cell of this glass, which learned potentials quenched from the melt and DFT then relaxed. One cell's values scatter about the glass's. Springs kept the hot anions from pairing. So fast a quench leaves more disorder than a real glass has, and the composition may really crystallise or unmix. VASP then calculated the cells in r²SCAN+rVV10 at one k-point, without spin. A cell counts as relaxed if no force is over 0.15 eV/Å. A learned potential proposes how the ions follow a strain or a field, and directions in which it slides are pinned. That can leave one cell's modulus a fifth too high. The moduli are Voigt's averages, an upper bound. Neighbours are counted within 1.32 times the cation's usual distance to its three nearest anions, and their means are over the cations. The mean bond length averages each kind of bond's median. The formation energy is from the elements' crystals and molecules, whose runs had their own cutoff and k-meshes, with no correction. The electrons' responses are plain r²SCAN's. The spectrum is of independent electrons on a finer mesh, with the empty bands raised by HSE06's shift. Tauc's line is fitted where α is 30,000 to 200,000 per cm, and no gap is given where it ends well below the cells' lowest transitions. The index is at 633 nm, from ε∞ in a finite field, with that spectrum's dispersion.", "check_against_measurements": {"summary": "Against measurements on dense films and bulk glasses of oxides and oxynitrides, this method's mean error, and its root-mean-square error in a change, were: density 1% low and 5% (45 cases); Young's modulus 18% low and 21% (29 cases); index 1% high and 3% (34 cases); dielectric constant κ 3% low and 37% (76 cases); Tauc gap 13% low and 23% (31 cases, and 1 with no value). Over amorphous materials of all sorts, they were 1% high and 2% for 50 bond lengths, and 1% high and 13% for 53 coordination numbers. No formation energy or thermal conductivity was compared.", "properties": {"density": {"bar": "met", "least_change_taken_as_resolved": "12%"}, "Young's modulus": {"bar": "missed, with an error in a change of 21% (23% among films), against a bar of 11% and 64% for predicting no change", "least_change_taken_as_resolved": "26%"}, "refractive index": {"bar": "missed, with an error in a change of 4.1% among films, against a bar of 3.5% and 19% for predicting no change", "least_change_taken_as_resolved": "7%"}, "dielectric constant κ": {"bar": "missed, with an error in a change of 37% (45% among films), against a bar of 15% and 90% for predicting no change", "least_change_taken_as_resolved": "45%"}, "Tauc gap": {"bar": "missed, with an error in a change of 23%, against a bar of 9% and 39% for predicting no change", "least_change_taken_as_resolved": "26%"}, "mean bond length": {"bar": "missed, with an error in a change of 2.7% among films, against a bar of 2% and 22% for predicting no change", "least_change_taken_as_resolved": "4%"}, "mean coordination number": {"bar": "missed, with an error in a change of 13% (15% among films), against a bar of 10% and 69% for predicting no change", "least_change_taken_as_resolved": "17%"}}}, "atoms_in_the_cell": {"Al": 25, "B": 5, "O": 63, "Si": 9}, "density_g_per_cm3": 2.71, "youngs_modulus_gpa": 110.065, "mean_coordination": 4.103, "mean_bond_length_angstrom": 1.713, "formation_energy_ev_per_atom": -3.031, "static_dielectric_constant": 6.359, "refractive_index": 1.591, "tauc_gap_ev": 6.045, "bulk_modulus_gpa": 85.427, "shear_modulus_gpa": 42.818, "electronic_dielectric_constant": 2.499, "hse06_gap_between_levels_at_gamma_ev": 5.753, "failures": [], "structure_from_the_learned_potential": {"cubic_cell_side_angstrom": 10.706, "positions_angstrom": {"Al": [[0.414, 1.168, 8.124], [8.089, 2.65, 7.458], [10.24, 8.928, 7.518], [9.55, 3.38, 9.714], [6.091, 4.473, 3.017], [5.979, 1.216, 8.958], [10.703, 10.557, 5.501], [8.941, 6.025, 8.168], [1.136, 4.757, 9.678], [10.173, 8.433, 2.131], [5.773, 6.813, 9.275], [5.242, 7.629, 1.569], [0.96, 4.184, 3.131], [7.251, 1.481, 3.363], [7.197, 2.93, 0.46], [2.443, 6.249, 1.314], [7.581, 10.705, 6.339], [3.333, 2.602, 9.271], [7.506, 7.317, 3.164], [6.166, 4.193, 8.854], [9.321, 3.118, 2.424], [6.568, 10.376, 0.667], [1.049, 10.158, 10.348], [8.0, 7.721, 0.259], [2.699, 1.23, 6.782]], "B": [[9.746, 0.315, 3.008], [5.861, 9.86, 3.2], [0.722, 2.268, 0.773], [3.452, 5.323, 8.328], [1.945, 3.425, 5.51]], "O": [[2.161, 6.783, 5.123], [0.677, 3.19, 10.403], [6.671, 6.507, 6.373], [9.939, 4.088, 3.892], [5.059, 9.378, 0.646], [9.76, 2.202, 8.422], [2.908, 6.239, 7.513], [9.224, 5.171, 6.564], [10.186, 4.894, 9.017], [2.921, 2.841, 6.253], [1.275, 6.344, 10.471], [1.19, 5.579, 2.245], [0.774, 0.953, 0.528], [0.499, 8.843, 5.893], [0.015, 0.414, 3.914], [0.716, 3.793, 6.092], [7.215, 3.082, 2.424], [8.955, 2.695, 5.936], [0.48, 7.785, 8.486], [8.238, 7.665, 4.662], [0.993, 0.86, 6.474], [6.857, 9.138, 6.444], [2.54, 9.325, 4.46], [6.375, 0.211, 2.425], [7.728, 3.286, 9.222], [3.779, 10.678, 6.381], [2.184, 1.517, 8.524], [4.633, 3.777, 2.437], [6.341, 7.069, 0.233], [3.398, 5.076, 0.464], [3.54, 2.529, 0.284], [7.224, 5.843, 8.836], [0.531, 8.0, 3.377], [2.65, 9.586, 10.167], [4.77, 5.389, 8.708], [6.583, 3.94, 7.091], [4.621, 8.069, 9.101], [7.789, 9.395, 10.706], [4.986, 10.046, 4.171], [0.134, 10.27, 8.806], [7.225, 0.816, 4.888], [8.851, 7.689, 7.325], [0.259, 8.655, 0.452], [9.326, 10.302, 6.582], [6.691, 1.298, 10.658], [4.528, 5.395, 5.721], [7.176, 1.12, 7.667], [0.421, 2.826, 2.022], [4.84, 10.684, 9.148], [8.917, 3.392, 0.69], [9.284, 7.026, 9.965], [2.139, 3.634, 4.204], [6.269, 8.602, 2.784], [5.009, 2.672, 8.703], [4.261, 8.061, 5.93], [8.732, 7.4, 1.879], [6.698, 4.4, 4.612], [5.827, 4.009, 0.116], [8.937, 1.442, 2.773], [3.581, 7.401, 1.83], [2.632, 4.292, 8.807], [9.378, 9.933, 2.353], [6.285, 6.172, 2.628]], "Si": [[3.925, 9.526, 5.292], [0.16, 7.456, 9.997], [1.419, 8.165, 4.67], [7.644, 7.78, 6.155], [4.214, 9.411, 9.9], [4.301, 3.825, 0.879], [6.133, 5.031, 5.952], [9.857, 3.996, 5.653], [3.508, 6.627, 6.035]]}}, "structure_relaxed_by_dft": {"cubic_cell_side_angstrom": 10.683, "positions_angstrom": {"Al": [[0.415, 1.159, 8.105], [8.075, 2.645, 7.444], [10.216, 8.908, 7.502], [9.533, 3.367, 9.697], [6.082, 4.464, 3.014], [5.965, 1.209, 8.935], [10.681, 10.542, 5.485], [8.921, 6.018, 8.153], [1.126, 4.743, 9.642], [10.143, 8.41, 2.113], [5.754, 6.788, 9.261], [5.229, 7.613, 1.574], [0.967, 4.181, 3.125], [7.225, 1.492, 3.354], [7.19, 2.921, 0.445], [2.437, 6.243, 1.304], [7.559, 0.001, 6.324], [3.321, 2.592, 9.26], [7.49, 7.304, 3.162], [6.147, 4.177, 8.84], [9.302, 3.122, 2.426], [6.557, 10.35, 0.663], [1.042, 10.135, 10.335], [7.979, 7.691, 0.247], [2.704, 1.234, 6.772]], "B": [[9.722, 0.312, 2.994], [5.853, 9.846, 3.191], [0.728, 2.263, 0.777], [3.441, 5.306, 8.311], [1.961, 3.437, 5.51]], "O": [[2.144, 6.754, 5.102], [0.68, 3.188, 10.383], [6.655, 6.488, 6.359], [9.923, 4.094, 3.885], [5.048, 9.355, 0.644], [9.738, 2.191, 8.403], [2.895, 6.219, 7.493], [9.21, 5.197, 6.54], [10.156, 4.879, 8.988], [2.932, 2.853, 6.267], [1.284, 6.324, 10.438], [1.18, 5.572, 2.228], [0.77, 0.948, 0.533], [0.49, 8.825, 5.884], [0.025, 0.402, 3.894], [0.727, 3.813, 6.09], [7.2, 3.084, 2.409], [8.948, 2.702, 5.927], [0.49, 7.759, 8.452], [8.227, 7.658, 4.656], [0.999, 0.867, 6.454], [6.824, 9.123, 6.429], [2.524, 9.304, 4.45], [6.363, 0.222, 2.412], [7.707, 3.269, 9.213], [3.772, 10.651, 6.372], [2.179, 1.502, 8.513], [4.621, 3.758, 2.453], [6.32, 7.048, 0.239], [3.414, 5.079, 0.471], [3.521, 2.524, 0.296], [7.208, 5.828, 8.823], [0.51, 7.984, 3.368], [2.634, 9.554, 10.139], [4.762, 5.373, 8.684], [6.578, 3.922, 7.08], [4.599, 8.037, 9.077], [7.771, 9.366, 10.666], [4.965, 10.02, 4.151], [0.128, 10.241, 8.788], [7.195, 0.823, 4.879], [8.82, 7.685, 7.325], [0.259, 8.628, 0.449], [9.302, 10.286, 6.563], [6.674, 1.291, 10.629], [4.516, 5.369, 5.704], [7.158, 1.119, 7.649], [0.427, 2.825, 2.027], [4.828, 10.654, 9.118], [8.907, 3.375, 0.69], [9.268, 7.006, 9.932], [2.151, 3.64, 4.198], [6.27, 8.589, 2.772], [4.994, 2.664, 8.688], [4.251, 8.033, 5.907], [8.709, 7.368, 1.867], [6.698, 4.379, 4.602], [5.815, 3.999, 0.12], [8.915, 1.448, 2.781], [3.566, 7.394, 1.842], [2.625, 4.272, 8.793], [9.345, 9.911, 2.329], [6.262, 6.161, 2.632]], "Si": [[3.913, 9.503, 5.276], [0.167, 7.434, 9.964], [1.404, 8.142, 4.659], [7.622, 7.767, 6.149], [4.2, 9.384, 9.874], [4.296, 3.814, 0.892], [6.122, 5.011, 5.939], [9.844, 4.009, 5.643], [3.493, 6.603, 6.013]]}}, "run_times": ["melt and quench on the learned potential PET-MAD-S 1.6 (with VASP's single points, to correct its pressure), 6 runs (99 to 102 atoms): 4,167 to 7,602 s each on 4 vCPUs (AMD EPYC, Intel Xeon).", "r²SCAN+rVV10 relaxation in VASP, 6 runs (99 to 102 atoms): 200 to 423 s each on 16 vCPUs (AMD EPYC, Intel Xeon).", "r²SCAN response to a field in VASP, 4 runs (99 to 102 atoms): 650 to 1,181 s each on 16 vCPUs (AMD EPYC, Intel Xeon).", "r²SCAN+rVV10 force constants in VASP, 4 runs (99 to 102 atoms): 459 to 1,015 s each on 16 vCPUs (AMD EPYC, Intel Xeon).", "r²SCAN+rVV10 elastic constants in VASP, 6 runs (99 to 102 atoms): 536 to 787 s each on 16 vCPUs (AMD EPYC, Intel Xeon).", "HSE06 levels in VASP, 4 runs (99 to 102 atoms): 108 to 143 s each on 16 vCPUs (AMD EPYC).", "r²SCAN optical spectrum in VASP, 4 runs (99 to 102 atoms): 368 to 649 s each on 16 vCPUs (AMD EPYC, Intel Xeon).", "r²SCAN response to a field in VASP (again, by damped steps, as the Born charges had missed their sum rule) (102 atoms): 1,574 s on 16 vCPUs (AMD EPYC)."]}